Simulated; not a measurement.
{"formula": "AgFeSi2O6", "space_group": "C2/c", "property": "infrared spectrum", "method": {"name": "r²SCAN+U (U = 2.5 eV on Fe), from the harmonic vibrations at Γ and the Born charges, with those charges from Berry phases, and with the electronic permittivity in HSE06", "program": "dft", "known_error": "In our tests of r²SCAN on 200 measured infrared and Raman lines of 41 crystals, half of the frequencies were within 1.6% and nine in ten within 7%, soft ones worst, but no intensity was compared with a measurement; none of those tests was on a magnet."}, "notes": ["In our tests HSE06's electronic permittivity was 5% below the measured one in MnO, and 7 to 25% below PBEsol+U's in four oxides.", "By symmetry, the optical modes are 14Ag + 16Bg, seen in Raman spectra alone; and 13Au + 14Bu, seen in infrared spectra alone.", "Only a few kinds of bond are examined in naming a mode's motion, so it may also stretch others.", "The lines are at their harmonic, transverse frequencies. Stability away from Γ wasn't calculated. Intensities are areas, averaged over directions and for a mole of the formula as it's written. A relative one has the largest as 100, and is null where symmetry forbids the line. Brackets give the direction of the field that is absorbed. Only the main shares of the kinetic energy are given.", "The remaining notes are on the crystal's structure and ground state.", "In our tests on oxides, the gap in r²SCAN with a U missed measured ones by 0.5 eV on average, and was about as often too wide as too narrow.", "r²SCAN+U can choose the wrong magnetic order, or give one to a crystal that really has none."], "structure": {"cell": {"a": 9.736, "b": 8.952, "c": 5.335, "beta": 106.89}, "sites": [["Ag", "4e", 0, 0.2037, 0.25], ["Fe", "4e", 0, 0.6055, 0.25], ["Si", "8f", 0.211, 0.0874, 0.7742], ["O", "8f", 0.1143, 0.429, 0.132], ["O", "8f", 0.1509, 0.0069, 0.9981], ["O", "8f", 0.1456, 0.2527, 0.7164]], "relaxed_in": "r²SCAN+U (U = 2.5 eV on Fe)", "starting_structure": "a calculated one from the Open Quantum Materials Database"}, "values": {"infrared_active_lines": 27, "strongest_line_cm-1": 866, "its_intensity_km_per_mol": 1651, "total_intensity_km_per_mol": 8862, "highest_polar_longitudinal_frequency_cm-1": 1121, "lines": [{"frequency_cm-1": 50, "symmetry": "Bg", "relative_intensity": null, "raman_active": true, "kinetic_energy": "Ag 95%"}, {"frequency_cm-1": 68, "symmetry": "Bu (⊥ b)", "relative_intensity": 1, "raman_active": false, "kinetic_energy": "Ag 64%, O 16%"}, {"frequency_cm-1": 92, "symmetry": "Ag", "relative_intensity": null, "raman_active": true, "kinetic_energy": "Ag 88%"}, {"frequency_cm-1": 102, "symmetry": "Bg", "relative_intensity": null, "raman_active": true, "kinetic_energy": "Ag 96%"}, {"frequency_cm-1": 130, "symmetry": "Ag", "relative_intensity": null, "raman_active": true, "kinetic_energy": "O 76%, Si 22%"}, {"frequency_cm-1": 130, "symmetry": "Bu (⊥ b)", "relative_intensity": 0, "raman_active": false, "kinetic_energy": "O 40%, Ag 38%, Fe 19%"}, {"frequency_cm-1": 134, "symmetry": "Au (∥ b)", "relative_intensity": 0, "raman_active": false, "kinetic_energy": "Ag 63%"}, {"frequency_cm-1": 145, "symmetry": "Bg", "relative_intensity": null, "raman_active": true, "kinetic_energy": "O 64%, Si 29%"}, {"frequency_cm-1": 146, "symmetry": "Bu (⊥ b)", "relative_intensity": 0, "raman_active": false, "kinetic_energy": "O 52%, Ag 27%"}, {"frequency_cm-1": 167, "symmetry": "Bg", "relative_intensity": null, "raman_active": true, "kinetic_energy": "Fe 72%, O 21%"}, {"frequency_cm-1": 182, "symmetry": "Ag", "relative_intensity": null, "raman_active": true, "kinetic_energy": "O 63%, Si 37%"}, {"frequency_cm-1": 185, "symmetry": "Au (∥ b)", "relative_intensity": 6, "raman_active": false, "kinetic_energy": "O 64%, Fe 22%"}, {"frequency_cm-1": 199, "symmetry": "Ag", "relative_intensity": null, "raman_active": true, "kinetic_energy": "Fe 71%, O 15%"}, {"frequency_cm-1": 220, "symmetry": "Bu (⊥ b)", "relative_intensity": 12, "raman_active": false, "kinetic_energy": "O 51%, Fe 40%"}, {"frequency_cm-1": 241, "symmetry": "Bu (⊥ b)", "relative_intensity": 0, "raman_active": false, "kinetic_energy": "O 75%, Fe 16%"}, {"frequency_cm-1": 245, "symmetry": "Bg", "relative_intensity": null, "raman_active": true, "kinetic_energy": "Fe 73%, O 22%"}, {"frequency_cm-1": 257, "symmetry": "Au (∥ b)", "relative_intensity": 3, "raman_active": false, "kinetic_energy": "O 77%, Fe 15%"}, {"frequency_cm-1": 257, "symmetry": "Ag", "relative_intensity": null, "raman_active": true, "kinetic_energy": "O 64%, Si 17%"}, {"frequency_cm-1": 278, "symmetry": "Bu (⊥ b)", "relative_intensity": 32, "raman_active": false, "kinetic_energy": "O 57%, Fe 30%"}, {"frequency_cm-1": 290, "symmetry": "Bg", "relative_intensity": null, "raman_active": true, "kinetic_energy": "O 88%"}, {"frequency_cm-1": 292, "symmetry": "Bg", "relative_intensity": null, "raman_active": true, "kinetic_energy": "O 77%"}, {"frequency_cm-1": 310, "symmetry": "Au (∥ b)", "relative_intensity": 4, "raman_active": false, "kinetic_energy": "O 79%"}, {"frequency_cm-1": 326, "symmetry": "Bg", "relative_intensity": null, "raman_active": true, "kinetic_energy": "O 85%"}, {"frequency_cm-1": 329, "symmetry": "Ag", "relative_intensity": null, "raman_active": true, "kinetic_energy": "O 96%"}, {"frequency_cm-1": 343, "symmetry": "Bu (⊥ b)", "relative_intensity": 5, "raman_active": false, "kinetic_energy": "O 78%, Fe 17%"}, {"frequency_cm-1": 345, "symmetry": "Au (∥ b)", "relative_intensity": 26, "raman_active": false, "kinetic_energy": "O 84%, Fe 15%"}, {"frequency_cm-1": 354, "symmetry": "Ag", "relative_intensity": null, "raman_active": true, "kinetic_energy": "O 93%"}, {"frequency_cm-1": 355, "symmetry": "Bg", "relative_intensity": null, "raman_active": true, "kinetic_energy": "O 83%"}, {"frequency_cm-1": 364, "symmetry": "Ag", "relative_intensity": null, "raman_active": true, "kinetic_energy": "O 74%, Si 17%"}, {"frequency_cm-1": 374, "symmetry": "Bu (⊥ b)", "relative_intensity": 6, "raman_active": false, "kinetic_energy": "O 77%, Si 20%"}, {"frequency_cm-1": 385, "symmetry": "Au (∥ b)", "relative_intensity": 0, "raman_active": false, "kinetic_energy": "O 68%, Si 32%"}, {"frequency_cm-1": 429, "symmetry": "Bu (⊥ b)", "relative_intensity": 62, "raman_active": false, "kinetic_energy": "O 74%, Si 20%"}, {"frequency_cm-1": 438, "symmetry": "Bg", "relative_intensity": null, "raman_active": true, "kinetic_energy": "O 48%, Si 41%"}, {"frequency_cm-1": 445, "symmetry": "Au (∥ b)", "relative_intensity": 9, "raman_active": false, "kinetic_energy": "O 78%, Si 20%"}, {"frequency_cm-1": 472, "symmetry": "Ag", "relative_intensity": null, "raman_active": true, "kinetic_energy": "O 80%, Si 19%"}, {"frequency_cm-1": 476, "symmetry": "Au (∥ b)", "relative_intensity": 9, "raman_active": false, "kinetic_energy": "O 70%, Si 27%"}, {"frequency_cm-1": 514, "symmetry": "Bg", "relative_intensity": null, "raman_active": true, "kinetic_energy": "O 84%"}, {"frequency_cm-1": 522, "symmetry": "Bu (⊥ b)", "relative_intensity": 6, "raman_active": false, "kinetic_energy": "O 57%, Si 31%"}, {"frequency_cm-1": 523, "symmetry": "Bg", "relative_intensity": null, "raman_active": true, "kinetic_energy": "O 79%, Si 15%"}, {"frequency_cm-1": 528, "symmetry": "Ag", "relative_intensity": null, "raman_active": true, "kinetic_energy": "O 55%, Si 38%"}, {"frequency_cm-1": 538, "symmetry": "Au (∥ b)", "relative_intensity": 13, "raman_active": false, "kinetic_energy": "O 95%"}, {"frequency_cm-1": 616, "symmetry": "Bu (⊥ b)", "relative_intensity": 18, "raman_active": false, "kinetic_energy": "O 60%, Si 38%"}, {"frequency_cm-1": 650, "symmetry": "Ag", "relative_intensity": null, "raman_active": true, "kinetic_energy": "O 65%, Si 35%"}, {"frequency_cm-1": 719, "symmetry": "Au (∥ b)", "relative_intensity": 0, "raman_active": false, "kinetic_energy": "Si 88%", "motion": "stretches Si–O"}, {"frequency_cm-1": 736, "symmetry": "Bg", "relative_intensity": null, "raman_active": true, "kinetic_energy": "Si 85%", "motion": "stretches Si–O"}, {"frequency_cm-1": 839, "symmetry": "Au (∥ b)", "relative_intensity": 8, "raman_active": false, "kinetic_energy": "O 76%, Si 24%", "motion": "stretches Si–O"}, {"frequency_cm-1": 851, "symmetry": "Bg", "relative_intensity": null, "raman_active": true, "kinetic_energy": "O 80%, Si 19%", "motion": "stretches Si–O"}, {"frequency_cm-1": 866, "symmetry": "Bu (⊥ b)", "relative_intensity": 100, "raman_active": false, "kinetic_energy": "O 61%, Si 39%", "motion": "stretches Si–O"}, {"frequency_cm-1": 935, "symmetry": "Ag", "relative_intensity": null, "raman_active": true, "kinetic_energy": "O 60%, Si 40%", "motion": "stretches Si–O"}, {"frequency_cm-1": 956, "symmetry": "Bg", "relative_intensity": null, "raman_active": true, "kinetic_energy": "O 61%, Si 39%", "motion": "stretches Si–O"}, {"frequency_cm-1": 958, "symmetry": "Bu (⊥ b)", "relative_intensity": 71, "raman_active": false, "kinetic_energy": "O 75%, Si 25%", "motion": "stretches Si–O"}, {"frequency_cm-1": 961, "symmetry": "Ag", "relative_intensity": null, "raman_active": true, "kinetic_energy": "O 76%, Si 24%", "motion": "stretches Si–O"}, {"frequency_cm-1": 979, "symmetry": "Bu (⊥ b)", "relative_intensity": 36, "raman_active": false, "kinetic_energy": "O 67%, Si 33%", "motion": "stretches Si–O"}, {"frequency_cm-1": 983, "symmetry": "Au (∥ b)", "relative_intensity": 79, "raman_active": false, "kinetic_energy": "O 64%, Si 36%", "motion": "stretches Si–O"}, {"frequency_cm-1": 991, "symmetry": "Ag", "relative_intensity": null, "raman_active": true, "kinetic_energy": "O 73%, Si 27%", "motion": "stretches Si–O"}, {"frequency_cm-1": 1028, "symmetry": "Au (∥ b)", "relative_intensity": 25, "raman_active": false, "kinetic_energy": "O 89%", "motion": "stretches Si–O"}, {"frequency_cm-1": 1034, "symmetry": "Bg", "relative_intensity": null, "raman_active": true, "kinetic_energy": "O 88%", "motion": "stretches Si–O"}]}, "ground_state": {"method": "r²SCAN+U", "program": "dft", "energy_above_hull_meV_per_atom": 32, "magnetic_order": "antiferromagnetic"}, "notes_on_the_results": {"notes": ["The Born charges, as means over directions and each element's atoms, are 1.34 for Ag, 3.68 for Fe, 3.68 for Si and −2.06 for O. A line's dipole needn't follow from the mean Born charges, since their principal values run from −3.43 to −1.28 for O."]}, "run_times": {"this_property": ["r²SCAN+U finite-difference Γ-point phonons with their ground state (40 atoms, 45 k-points, spin-polarised): 21 min on 16 vCPUs (Intel Xeon).", "r²SCAN+U single point with Berry-phase polarisation, 31 runs (40 atoms, 72 k-points, spin-polarised): 23 s to 2.5 min each on 16 vCPUs (Intel Xeon), summing to 51 min.", "HSE06 single point (40 atoms, 12 k-points, spin-polarised): 89 s on 16 vCPUs (Intel Xeon).", "HSE06 DFPT permittivity and Born charges with their ground state (40 atoms, 12 k-points, further k-points of its own for the field's response, spin-polarised): 8.4 min on 32 vCPUs (Intel Xeon).", "Together these used 24 vCPU-hours."]}}